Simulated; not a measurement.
{"formula": "C7H5Br2NO2", "space_group": "P-1", "property": "orbital make-up of the electronic states", "method": {"name": "r²SCAN+rVV10, with Löwdin's projections of the states", "program": "our DFT code", "known_error": "In our tests on 61 crystals, our DFT code and VASP agreed within 0.05 eV on a centre and 1 point on a share nine times in ten, but another choice of orbitals often changes a share by 10 to 60% of itself, and typically moves a centre by 0.1 eV, or by 0.3 for an early metal's d and 0.7 for a metal's p."}, "notes": ["Our DFT code projects the states on free atoms' orbitals, made orthogonal by Löwdin's method, and our own script averages over energy, so counts and shares are approximate.", "A shell's centre is the mean energy of the middle 80% of its filled states, over all its element's atoms, and its marks are the means around their 10% and 90% points. Its count includes its share of the bonds, so a formally empty shell has one too.", "Energies are from the valence-band top, and states are counted down to −12 eV. A shell may have gaps between its marks, so its centre is a mean and needn't be a level. Weight in a distant band can pull a mark far out, and the centre too.", "The shares of the highest filled and the lowest empty state are means over any states that are degenerate with them. Those within 0.3 eV can differ, since a flatter band nearby can outweigh that state.", "The rest of the states lies in shells that aren't named, such as most elements' outer s, or in no orbital, as between the atoms.", "These states are calculated without spin–orbit coupling, which would split Br 4p.", "The remaining notes are on the crystal's structure and ground state.", "In a crystal of molecules, the gap in r²SCAN+rVV10 was typically 35 to 45% narrower than by G₀W₀ in our tests."], "caution": "Some of these results are doubtful; see the notes after them.", "structure": {"cell": {"a": 4.253, "b": 8.66, "c": 11.623, "alpha": 74.47, "beta": 80.08, "gamma": 79.11}, "sites": [["C", "2i", 0.0299, 0.4862, 0.2223], ["C", "2i", 0.074, 0.2195, 0.8178], ["C", "2i", 0.0849, 0.7709, 0.2798], ["C", "2i", 0.1063, 0.3644, 0.8455], ["C", "2i", 0.1908, 0.482, 0.3169], ["C", "2i", 0.2177, 0.6229, 0.3478], ["C", "2i", 0.2835, 0.3629, 0.9415], ["H", "2i", 0.0061, 0.3754, 0.2003], ["H", "2i", 0.2986, 0.0946, 0.9482], ["H", "2i", 0.309, 0.4788, 0.956], ["H", "2i", 0.3422, 0.619, 0.4225], ["H", "2i", 0.3274, 0.8645, 0.873], ["O", "2i", 0.192, 0.0748, 0.884], ["O", "2i", 0.4196, 0.7531, 0.9091], ["N", "2i", 0.4131, 0.2281, 0.0053], ["Br", "2i", 0.1206, 0.9645, 0.3194], ["Br", "2i", 0.385, 0.2797, 0.4059]], "relaxed_in": "r²SCAN+rVV10", "starting_structure": "a measured one from the Crystallography Open Database"}, "values": {"filled_shells": {"C 2p": {"electrons_per_atom": 2.7, "centre_eV": -5.49, "lower_mark_eV": -10.2, "upper_mark_eV": -1.2}, "H 1s": {"electrons_per_atom": 0.6, "centre_eV": -7.05, "lower_mark_eV": -10.8, "upper_mark_eV": -3.6}, "O 2p": {"electrons_per_atom": 4.6, "centre_eV": -5.4, "lower_mark_eV": -9.6, "upper_mark_eV": -1.4}, "N 2p": {"electrons_per_atom": 3.2, "centre_eV": -5.01, "lower_mark_eV": -9.3, "upper_mark_eV": -1.2}, "Br 4p": {"electrons_per_atom": 5.0, "centre_eV": -2.65, "lower_mark_eV": -5.7, "upper_mark_eV": -1.1}}, "shares_within_0.3_eV_of_the_valence_band_top_percent": {"C 2p": 51, "O 2p": 20, "Br 4p": 20, "N 2p": 7, "the rest": 1}, "shares_within_0.3_eV_of_the_conduction_band_bottom_percent": {"C 2p": 64, "N 2p": 24, "O 2p": 7, "Br 4p": 1, "the rest": 4}, "shares_of_the_highest_filled_state_percent": {"C 2p": 51, "O 2p": 19, "Br 4p": 18, "N 2p": 11, "the rest": 1}, "shares_of_the_lowest_empty_state_percent": {"C 2p": 63, "N 2p": 25, "O 2p": 7, "Br 4p": 1, "the rest": 4}}, "ground_state": {"method": "r²SCAN+rVV10", "program": "our DFT code", "energy_above_hull_meV_per_atom": 372, "magnetic_order": "none"}, "notes_on_the_results": {"notes": ["What a shell has below the lowest energy that is counted, as in the 2s bands of N, O and F, is left out, so its count can be short. That limit may run through a band here, so the marks and centres of C 2p and H 1s may depend on it."]}, "run_times": {"this_property": ["Our DFT code, r²SCAN+rVV10 single point with density of states (34 atoms, 54 k-points, 490-point k-mesh for the density of states): 83 s on 16 vCPUs (AMD EPYC)."]}}